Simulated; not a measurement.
{"formula": "HfNbMoAl", "space_group": "F-43m", "property": "band gap", "method": {"name": "HSE06, without phonons or spin–orbit coupling, but for the values that name the coupling", "program": "dft", "known_error": "In our tests HSE06 closed several narrow gaps, of up to 0.3 eV, and an optical one of 0.75 eV. A zero can also be false where the real crystal has a lower symmetry."}, "structure": {"cell": {"a": 6.554}, "sites": [["Hf", "4a", 0, 0, 0], ["Nb", "4b", 0.5, 0.5, 0.5], ["Mo", "4c", 0.25, 0.25, 0.25], ["Al", "4d", 0.75, 0.75, 0.75]], "relaxed_in": "r²SCAN", "starting_structure": "a calculated one from the Alexandria database"}, "values": {"band_gap_eV": 0.0, "band_gap_with_spin_orbit_eV": 0.0}, "ground_state": {"method": "r²SCAN", "program": "dft", "energy_above_hull_meV_per_atom": 100, "band_gap_eV": 0.0, "band_gap_with_spin_orbit_eV": 0.0, "magnetic_order": "none"}, "notes_on_the_results": {"notes": ["The valence and conduction bands overlap, by at least 0.10 eV.", "When HSE06 is made self-consistent with spin–orbit coupling, any gap is still under 0.05 eV.", "The remaining notes are on the crystal's structure and ground state.", "Spin–orbit coupling takes the ground state's density of states at the Fermi level from 0.10 to 0.07 per eV per atom."]}, "run_times": {"this_property": ["HSE06 single point with band energies (4 atoms, 6×6×6 k-mesh, bands at 3 k-points): 10 s on 16 vCPUs (AMD EPYC).", "HSE06+SOC single point with band energies (4 atoms, 6×6×6 k-mesh, bands at 1 k-point): 36 s on 16 vCPUs (AMD EPYC).", "Together these used 12 vCPU-minutes."]}}